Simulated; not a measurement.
{"formula": "Cu2ZnSiTeS3", "space_group": "Cm", "property": "dielectric response", "method": {"name": "r²SCAN perturbation theory, at 0 K", "program": "dft"}, "notes": ["In our tests on crystals that have gaps under 1.5 eV and no Pb or Bi, the electronic permittivity was up to 40% off.", "Our six compounds of Cu had electronic permittivities 15 to 38% too high.", "The indices and the reflectance, at normal incidence, hold well below the gap and above the vibrations, and the polarisability is by Clausius and Mossotti's relation. A single permittivity is a mean over directions, and the single index and the reflectance follow from the mean electronic permittivity. The principal indices are listed lowest first, and the birefringence is their spread.", "Tensors have x along a and y in the plane of a and b, and a Born tensor is that of the atom at its site's listed position, with a row for each direction of the field. An element's sites are numbered in the structure's order.", "The listed frequencies are harmonic, at Γ and transverse, with each degenerate set given once. Stability away from Γ wasn't calculated.", "The static permittivity is for a cell that keeps its shape, so it leaves out any part from a piezoelectric strain.", "The values leave out spin–orbit coupling.", "The remaining notes are on the crystal's structure and ground state.", "r²SCAN puts Cu's and Ag's filled d levels too high, so such a compound's gap is typically 0.6 to 1.1 eV too narrow, and can close."], "caution": "Some of these results are doubtful; see the notes after them.", "structure": {"cell": {"a": 7.723, "b": 7.565, "c": 6.612, "beta": 124.77}, "sites": [["Cu", "4b", 0, 0.2187, 0], ["Zn", "2a", 0.4912, 0, 0.46], ["Si", "2a", 0.9632, 0, 0.4617], ["Te", "2a", 0.3554, 0, 0.7403], ["S", "2a", 0.8618, 0, 0.7052], ["S", "4b", 0.3581, 0.2681, 0.2246]], "relaxed_in": "r²SCAN", "starting_structure": "a calculated one from the Open Quantum Materials Database"}, "values": {"static_permittivity": 10.2, "electronic_permittivity": 7.71, "ionic_permittivity": 2.47, "refractive_index": 2.78, "principal_refractive_indices": [2.713, 2.77, 2.846], "birefringence": 0.132, "reflectance_below_the_gap": 0.221, "electronic_polarisability_Å3_per_formula_unit": 26.2, "static_permittivity_tensor": [[10.3, 0, 0.1], [0, 10.7, 0], [0.1, 0, 9.56]], "electronic_permittivity_tensor": [[7.71, 0, 0.12], [0, 7.36, 0], [0.12, 0, 8.06]], "born_charges_e": [{"site": "Cu", "mean": 0.71, "tensor": [[0.67, 0.08, 0.01], [-0.13, 0.75, -0.01], [0.06, -0.1, 0.7]]}, {"site": "Zn", "mean": 2.19, "tensor": [[2.42, 0, -0.08], [0, 2.47, 0], [-0.01, 0, 1.68]]}, {"site": "Si", "mean": 2.87, "tensor": [[2.82, 0, 0.01], [0, 2.87, 0], [-0.03, 0, 2.92]]}, {"site": "Te", "mean": -1.01, "tensor": [[-1.65, 0, -0.06], [0, -0.43, 0], [-0.16, 0, -0.96]]}, {"site": "S1", "mean": -1.8, "tensor": [[-2.6, 0, 0.34], [0, -1.13, 0], [0.35, 0, -1.68]]}, {"site": "S2", "mean": -1.83, "tensor": [[-1.16, -0.12, -0.11], [-0.02, -2.64, -0.26], [-0.14, -0.32, -1.68]]}], "infrared_active_frequencies_cm-1": [73, 76, 86, 99, 113, 115, 149, 168, 186, 194, 201, 258, 261, 269, 289, 295, 303, 324, 418, 443, 479], "permittivity_that_each_adds": [0.11, 0.12, 0.01, 0.0, 0.02, 0.01, 0.09, 0.25, 0.32, 0.19, 0.02, 0.14, 0.01, 0.2, 0.02, 0.06, 0.01, 0.06, 0.26, 0.3, 0.25], "other_optical_frequencies_cm-1": [], "highest_polar_longitudinal_frequency_cm-1": 501}, "ground_state": {"method": "r²SCAN", "program": "dft", "energy_above_hull_meV_per_atom": 50, "magnetic_order": "none"}, "notes_on_the_results": {"notes": ["The k-mesh may be coarse for the vibrations. It wasn't refined further, since a small error in their forces would change the static permittivity by under 4%.", "The least direct gap is only 1.21 eV in r²SCAN, whose gaps are usually too narrow, so the electronic permittivity and the figures that follow from it may be too large. In our tests r²SCAN's ε∞ was 7% above measurement in GaAs, but 29% in Cu₂O, whose band edge has d states.", "Of the 2.47 that the ions add to the mean permittivity, 0.32 comes from the vibration at 186 cm⁻¹ (kinetic energy 54% Zn and 25% Te), 0.30 from that at 443 cm⁻¹ (60% Si and 39% S) and 0.26 from that at 418 cm⁻¹ (65% Si and 32% S). The lowest vibration that adds 0.1 or more is at 73 cm⁻¹ (49% Cu, 21% Zn, 20% Te and 11% S), and adds 0.11. The polar vibrations' mean frequency, weighted by what each adds and taken over inverse squares, is 171 cm⁻¹.", "The lowest optical vibration's kinetic energy is 49% Cu, 21% Zn, 20% Te and 11% S, and the highest one's 62% Si and 38% S."], "on_the_method": {"known_error": "In our tests against measurements, in r²SCAN, electronic permittivities over 5, in transition metals' compounds, were typically 16% too high (12 crystals), and static ones under 20 in those compounds were 13% off (10, mostly measured at room temperature)."}}, "run_times": {"this_property": ["r²SCAN DFPT Γ-point phonons, permittivity and Born charges with their ground state (8 atoms, 128 k-points, further k-points of its own for the field's response): 55 s on 16 vCPUs (AMD EPYC)."]}}